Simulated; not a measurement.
{"formula": "Pt3In2Ga2", "space_group": "C2/m", "property": "Bader charges", "method": {"name": "r²SCAN, with Bader's analysis of the density", "program": "our DFT code", "known_error": "In our tests on over 100 crystals, our DFT code's and VASP's mean charges of an element differed by 0.01 e in the median, and by about 0.3 e at most, in perchlorates, where our DFT code's match a calculation with all the electrons."}, "notes": ["Sites are numbered by element in the order of the structure's list, and are given only where an element's atoms differ by 0.05 e or more.", "A Bader charge is not an oxidation state: in a salt it's usually smaller, and in an alloy it also counts how the atoms share the space.", "Our own script averages the atoms' charges, and gives any maximum of the density on a bond between two like atoms of a non-metal or metalloid to those atoms.", "Electrons between the atoms, as in an electride, count as an atom's unless the density has a maximum there.", "The values leave out spin–orbit coupling."], "values": {"mean_charges_e": {"Pt": -0.99, "In": 0.76, "Ga": 0.73}, "charges_of_unlike_sites_e": {"Pt1": -0.93, "Pt2": -1.03}, "mean_basin_volumes_Å3": {"Pt": 21.5, "In": 17.8, "Ga": 12.8}}, "structure": {"cell": {"a": 9.956, "b": 3.988, "c": 7.889, "beta": 126.63}, "sites": [["Pt", "2a", 0, 0, 0], ["Pt", "4i", 0.3413, 0, 0.3042], ["In", "4i", 0.0935, 0, 0.3989], ["Ga", "4i", 0.3262, 0, 0.957]], "relaxed_in": "r²SCAN", "starting_structure": "a calculated one from the Alexandria database"}, "ground_state": {"method": "r²SCAN", "program": "our DFT code", "energy_above_hull_meV_per_atom": 67, "magnetic_order": "none"}, "run_times": {"this_property": ["Our DFT code, r²SCAN single point with Bader charges (7 atoms, 768 k-points): 11 s on 16 vCPUs (AMD EPYC)."]}}